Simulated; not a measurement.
{"formula": "CaMg2Au4", "space_group": "I4/mmm", "property": "phonon-limited electrical resistivity", "method": {"name": "Harmonic phonons and their coupling to the electrons by linear response in PBEsol, with spin–orbit coupling, and then the Boltzmann equation, whose result our own script scales to the converged plasma energy", "program": "dft", "known_error": "In our tests on 16 heavy metals it gave 0.6 to 1.3 times the measured resistivities, and typically 0.85 times."}, "notes": ["The mesh of phonons stands for a supercell 11 Å wide. The electrons' smearing of 0.4 eV, with which the phonons were calculated, can hide a weak charge-density wave. For the sums over the Fermi surface, the phonons and their coupling were interpolated onto a much denser mesh.", "The resistivity that is given without an axis is the inverse of the conductivity's mean over directions, the mean free path is a mean too, and the plasma energy a root mean square.", "In our tests on 19 superconductors, which were without spin–orbit coupling, λ in PBEsol missed the value inferred from experiment by a factor of 1.4 on average.", "It's in PBEsol since we don't run r²SCAN's linear response with spin–orbit coupling."], "caution": "Some of these results are doubtful; see the notes after them.", "structure": {"cell": {"a": 7.003, "c": 5.591}, "sites": [["Ca", "2a", 0, 0, 0], ["Mg", "4d", 0, 0.5, 0.25], ["Au", "8h", 0.2997, 0.2997, 0]], "relaxed_in": "r²SCAN", "starting_structure": "a calculated one from the Alexandria database"}, "values": {"resistivity_300K_microohm_cm": 12, "resistivity_by_axis_300K_microohm_cm": {"a": 10, "c": 15}, "resistivity_rise_300K_percent_per_K": 0.35, "resistivity_77K_microohm_cm": 2.4, "resistivity_of_8nm_wire_along_best_of_three_axes_300K_microohm_cm": 28, "current_weighted_mean_free_path_300K_nm": 15, "drude_lifetime_300K_fs": 16, "electronic_thermal_conductivity_by_wiedemann_franz_300K_W_per_m_K": 62, "plasma_energy_eV": 5.1, "plasma_energy_by_axis_eV": {"a": 5.3, "c": 4.7}, "root_mean_square_fermi_speed_1e6_m_per_s": 0.78, "states_of_both_spins_at_fermi_level_per_eV_per_atom": 0.31, "electron_phonon_coupling_lambda": 0.24, "transport_electron_phonon_coupling": 0.25, "phonon_energy_below_which_half_of_the_transport_coupling_lies_meV": 8.1, "phonon_energy_below_which_half_of_the_resistivity_at_77K_lies_meV": 7.4}, "ground_state": {"method": "r²SCAN", "program": "dft", "energy_above_hull_meV_per_atom": 5, "magnetic_order": "none"}, "notes_on_the_results": {"notes": ["The values aren't for the structure given, but for the one to which it relaxes again in PBEsol without spin–orbit coupling, where its volume is 2.2% smaller.", "In μΩ cm, the resistivity is 1207 times the transport coupling, λ_tr, over the square of the plasma energy in eV, times 0.98 for how fully 300 K excites the phonons, and times 1.03 for the rest: the current favours the states that scatter least, and the bands change within kT of the Fermi level. The rise with temperature and the value at 77 K are by Ziman's formula, which at 77 K lay 10 to 80% above the full Boltzmann equation in our tests.", "The wire is a square one along a, the best of three directions at right angles, whose walls scatter every electron diffusely. Wires in other directions may differ: in our two tests on cubic metals, they gave up to 7% more in NiAl, and about twice as much in ReO₃.", "The mean free path isn't scaled to the converged plasma energy, and its convergence with the mesh for the Fermi surface wasn't checked. With an eighth of the points on the mesh for the Fermi surface, the resistivity comes out within 1%, and the wire's differs by under 1%. The density of states on the mesh for the Fermi surface is 4% below the converged one, so λ is probably about as much too low. The figure that is given for the states at the Fermi level is the converged one, and not the mesh's. The phonons' own mesh wasn't refined."]}, "run_times": {"this_property": ["PBEsol single point, 2 runs (7 atoms): 10 s (4×4×4 k-mesh) and 18 s (9×9×9 k-mesh) on 4 vCPUs (Intel Xeon).", "PBEsol relaxation (7 atoms, 7×7×7 k-mesh, 5 steps): 20 s on 4 vCPUs (Intel Xeon).", "PBEsol+SOC DFPT electron–phonon coupling with its ground state, Boltzmann resistivity and Eliashberg equations (7 atoms, 6×6×6 k-mesh, 2×2×2 q-mesh, 16×16×16 fine k- and q-mesh): 30 min on 60 vCPUs (Intel Xeon).", "Together these used 30 vCPU-hours."]}}